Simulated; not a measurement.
{"formula": "CdSO4", "space_group": "Pmn2_1", "property": "the cohesive energy, and the share of it that comes from correlation", "method": {"name": "AFQMC on cohesion, starting from the crystal as relaxed in r²SCAN", "program": "Our DFT code; VASP 6.6.1", "as_run": ["Our DFT code calculated the energy by auxiliary-field quantum Monte Carlo (AFQMC) for the structure that r²SCAN relaxed, in a supercell of 12 atoms at one k-point, with a basis made from PBEsol's orbitals. VASP carried it to the infinite crystal by the random-phase approximation (RPA) on Hartree–Fock orbitals."], "by_quantity": ["cohesive energy: AFQMC"], "in_general": "Auxiliary-field quantum Monte Carlo (AFQMC), without a constraint, in a supercell of up to 168 electrons, carried to the infinite crystal by Hartree–Fock and the random-phase approximation (RPA). It leaves out vibrations and spin–orbit coupling. Our DFT code does the random walk, with harder atomic datasets than a ground state's, at their own cutoff. VASP gives Hartree–Fock and the RPA. Our own scripts choose the supercells, extrapolate in the basis and the k-mesh, and add the parts.", "caveats": ["The error is judged from tests against measurements, the walk's noise and the supercell's shape.", "This is the usual orthorhombic CdSO₄. We have no sound structure of the trigonal form that has also been reported."]}, "notes": ["Our DFT code calculated the energy by auxiliary-field quantum Monte Carlo (AFQMC) for the structure that r²SCAN relaxed, in a supercell of 12 atoms at one k-point, with a basis made from PBEsol's orbitals. VASP carried it to the infinite crystal by the random-phase approximation (RPA) on Hartree–Fock orbitals."], "caution": "Some of these results are doubtful; see the notes after them.", "values": {"cohesive_energy_by_AFQMC_in_eV_per_atom": 4.05, "correction_by_AFQMC_to_the_cohesive_energy_in_eV_per_atom": -0.05, "share_of_the_cohesive_energy_that_comes_from_correlation_in_%": 47}, "structure": {"cell": {"a": 6.578, "b": 4.712, "c": 4.741}, "sites": [["Cd", "2a", 0, 0.1389, 0], ["S", "2a", 0, 0.666, 0.478], ["O", "2a", 0, 0.3593, 0.4181], ["O", "2a", 0, 0.7005, 0.7879], ["O", "4b", 0.1796, 0.8066, 0.3478]], "relaxed_in": "r²SCAN", "starting_structure": "a measured one from the Crystallography Open Database"}, "notes_on_the_results": {"notes": ["Cohesive energy by AFQMC: 4.05 ± 0.09 eV per atom, from free atoms that are calculated in the same way, without zero-point motion.", "r²SCAN itself gives 4.10 eV per atom, so the correction by AFQMC is −0.05 ± 0.09.", "That correction is no more than its error, so it doesn't settle whether the two methods disagree.", "On the same structure, Hartree–Fock gives 2.13 eV per atom, and with the RPA's correlation on its orbitals it gives 3.62. The walk adds 0.43 to that, since at a complete basis the RPA overstates the free atoms' correlation more than the crystal's. So correlation gives 47 ± 1% of the cohesive energy.", "The error is judged from tests against measurements, the walk's noise and the supercell's shape. Much of it cancels between two forms of one formula, whose corrections have differed by about 0.02 eV per atom in our runs. The walk had 273 orbitals, and was carried to a complete basis by walking with more for each electron in the same cell. The last part of that way is by a rule that we fitted on smaller crystals and free atoms. It adds 0.46 eV per atom to the walk's correction of the crystal's energy by the RPA, which the free atoms' calculated part largely cancels."], "on_the_method": {"uncertainty_of_the_calculation": {"cohesive energy": "0.09 eV per atom"}}}, "run_times": {"this_calculation": ["Our DFT code, PBEsol ground state (12 atoms, 18 k-points): 3 s on 4 vCPUs (AMD EPYC).", "Our DFT code, free-projection AFQMC energy with its PBEsol orbitals (12 atoms, 1 k-point, 84 correlated electrons, 273 orbitals, statistical error of 0.9 meV per atom): 12 min on 32 vCPUs (AMD EPYC).", "Our DFT code, free-projection AFQMC energy with its PBEsol orbitals (12 atoms, 1 k-point, 84 correlated electrons, 504 orbitals, statistical error of 0.9 meV per atom): 77 min on 60 vCPUs (Intel Xeon)."]}}